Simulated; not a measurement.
{"formula": "Y3BiO3", "space_group": "C2/m", "property": "point defect", "of": {"defect": "Bi on O's site", "site": ["O", "4i", 0.0623, 0, 0.1911]}, "method": {"name": "HSE06 supercell at one k-point, with the atoms held where r²SCAN left them after a search in PBEsol, and corrected for its size", "program": "VASP 6.6.1, with our DFT code for the band gap and the permittivities, and pydefect 0.10.1 for the correction"}, "notes": ["Only the nearest neighbours are listed, so longer bonds may be left out.", "A shallow level's depth isn't the hybrid's own, since the model takes its mass and permittivity from the study in r²SCAN."], "caution": "Some of these results are doubtful; see the notes after them.", "values": {"host_band_gap_eV": 0.71, "stable_charges": [0, -1], "further_charges_may_be_stable": true, "transition_levels": [{"charges": "0/-1", "above_valence_band_eV": 0.0, "below_conduction_band_eV": 0.71, "kind": "shallow acceptor"}]}, "structure": {"cell": {"a": 13.114, "b": 3.897, "c": 11.737, "beta": 118.43}, "sites": [["Y", "4i", 0.1221, 0, 0.4403], ["Y", "4i", 0.1291, 0, 0.9038], ["Y", "4i", 0.3459, 0, 0.795], ["Bi", "4i", 0.3815, 0, 0.3197], ["O", "4i", 0.0623, 0, 0.1911], ["O", "4i", 0.3108, 0, 0.5922], ["O", "4i", 0.3374, 0, 0.9857]], "relaxed_in": "r²SCAN", "starting_structure": "a guess, made by putting other elements into another crystal's structure, and relaxing or resizing it with learned potentials"}, "ground_state": {"method": "r²SCAN", "program": "our DFT code", "energy_above_hull_meV_per_atom": 36, "magnetic_order": "none"}, "notes_on_the_results": {"notes": ["Charges from +1 to −1 were calculated, in a supercell of 70 atoms whose images lie 11.7 Å apart. There, at one mean-value k-point, away from Γ, VASP relaxed ten defect structures with PBEsol, and then, with r²SCAN, the best at each charge that the defect held. A relaxation stops, often at its first step in the second functional, once it is predicted to gain under 4 meV more in the first or 8 meV in the second, and that gain is counted. One that runs out of steps may have up to 50 meV left. The size correction (after Kumagai and Oba) uses a static permittivity of 21 to 29 by axis. Of three sites it is on the one that is lowest at a charge of −1, by 0.53 and 2.00 eV in PBEsol. Its other charges were started only there, and on another site its levels may differ.", "VASP then ran HSE06 on two of the defect's structures and on the perfect cell, with the atoms held. Those are the states that were stable in r²SCAN or might become so, and the hybrid hasn't tested any other charge. The valence-band top is the perfect cell's highest level, moved by r²SCAN's step from its k-point to the true top, and the gap of 0.7 eV is HSE06's by our DFT code. These values leave out spin–orbit coupling, which hardly changes the ground state's gap.", "As the Fermi level rises through the gap, the defect's charge seems to go from 0 to −1. (0/−1) is shallow: no deeper state of its hole was found, and a hydrogen-like model with a calculated band mass of 0.3 free-electron masses binds it by under 0.01 eV. No positive state was found to be stable in the gap.", "Counting from the valence-band top, the study from r²SCAN's energies, in the same gap, has (0/−1) shallow, under 0.01 eV from the valence-band top by a hydrogen-like model.", "At a charge of −1, it has 4 Y at 2.76 to 2.98 Å and 5 O at 3.19 to 3.32 Å, where O had 4 Y at 2.21 to 2.64 Å and 2 O at 3.40 Å (of which 1 Y is now 3.64 Å away), and lies 1.1 Å off the site.", "In HSE06 some of the charge is in a band at a charge of 0, so that state is left out.", "These further numbers aren't settled. A state at a charge of 0 isn't counted, since some of the charge is in a band. If it is counted, then by HSE06's own states, at 0 and −1, (0/−1) lies 0.01 eV inside the valence band. The energy of so spread a hole depends on the cell. At its one k-point, the perfect crystal's highest filled level lies 0.13 eV below the valence-band top, and the hole gains up to 0.10 eV by exchange with itself.", "The study in r²SCAN has these doubts, which the hybrid hasn't tested. A separate search, for the crystal's doping limits, found this defect lower, with a formation energy at the valence-band top of 3.00 eV at a charge of −2, though perhaps on another site. So a stable charge or a level may be missing or wrong here.", "The remaining notes are on the crystal's structure and ground state.", "In r²SCAN, a gap as narrow as this crystal's is often half the real one, or less."], "on_the_method": {"known_error": "This sort of defect wasn't checked systematically, but donors' levels deeper than 0.1 eV were 0.3 eV from measured ones on average, and anion vacancies' 0.5 eV."}}, "run_times": {"this_property": ["Our DFT code, r²SCAN single point (14 atoms, 36 k-points): 9 s on 4 vCPUs (AMD EPYC).", "Our DFT code, HSE06 single point with band energies, 2 runs (14 atoms, 81 k-points): 3.1 min (bands at 3 k-points) and 4.1 min (bands at 1 k-point) on 16 vCPUs (AMD EPYC).", "Our DFT code, r²SCAN single point with band energies (14 atoms, 100 k-points, bands at 4 k-points): 19 s on 4 vCPUs (AMD EPYC).", "Our DFT code, r²SCAN DFPT Γ-point phonons, permittivity and Born charges with their ground state (14 atoms, 108 k-points, 192-point k-mesh for the density and further k-points of its own for the field's response): 4.4 min on 16 vCPUs (AMD EPYC).", "pydefect, finite-size charge corrections, 10 runs: 2 to 3 s each on 4 vCPUs, summing to 24 s.", "Its runs, timed or not, include those on the perfect crystal, and the semilocal search for the defect's structures."]}}